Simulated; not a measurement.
{"formula": "Cs2Tl4O7", "space_group": "P-31m", "property": "effective masses", "method": {"name": "r²SCAN without spin–orbit coupling or phonons, as the bare bands' conductivity masses, averaged over each edge's carriers at 300 K", "program": "The DFT code and BoltzTraP2 26.3.1"}, "notes": ["A carrier's mass is the harmonic mean over directions.", "The distance to the next band is the least at one k-point, among the states within 0.1 eV of the edge.", "Spin–orbit coupling on its heavy atoms can change the masses markedly."], "caution": "Some of these results are doubtful; see the notes after them.", "values": {"electron_mass_mₑ": 0.18, "electron_masses_by_direction_mₑ": {"in the ab plane": 0.19, "along c": 0.16}, "electron_density_of_states_mass_mₑ": 0.17, "effective_density_of_conduction_states_at_300_K_per_cm3": 1.8e+18, "conduction_bottom_at": "Γ", "distance_to_the_next_conduction_band_eV": 3.01, "hole_mass_mₑ": 2.8, "hole_masses_by_direction_mₑ": {"in the ab plane": 2.6, "along c": 3.3}, "hole_density_of_states_mass_mₑ": 7.7, "effective_density_of_valence_states_at_300_K_per_cm3": 5.4e+20, "valence_top_at": "A", "distance_to_the_next_valence_band_eV": 0.0}, "structure": {"cell": {"a": 5.943, "c": 7.633}, "sites": [["Cs", "2c", "1/3", "2/3", 0], ["Tl", "2d", "1/3", "2/3", 0.5], ["Tl", "2e", 0, 0, 0.2809], ["O", "1a", 0, 0, 0], ["O", "6k", 0.3586, 0, 0.3344]], "relaxed_in": "r²SCAN", "starting_structure": "a calculated one, made by putting other elements into a structure from the Materials Project or the Crystallography Open Database and relaxing it with the learned potential PET-OMat"}, "ground_state": {"method": "r²SCAN", "program": "dft", "energy_above_hull_meV_per_atom": 14, "magnetic_order": "none"}, "notes_on_the_results": {"notes": ["Two bands meet at the valence top, to within 5 meV.", "The gap of these bands, 0.40 eV, is well under HSE06's with spin–orbit coupling, 1.07, so a light band's mass is probably too light.", "The remaining notes are on the crystal's structure and ground state.", "In r²SCAN, a gap as narrow as this crystal's is often half the real one, or less."], "on_the_method": {"known_error": "These bands' gap is far from HSE06's, which our tests don't cover, and a light band's mass can then be off by a factor of two or more."}}, "run_times": {"this_property": ["r²SCAN single point with band energies, 2 runs (13 atoms, 108 k-points): 21 s (bands at 40 k-points) and 23 s (bands at 26 k-points) on 4 vCPUs (Intel Xeon).", "r²SCAN single point with band energies, 4 runs (13 atoms, 108 k-points): from 10 s to 16 s (both of those: bands at 320 k-points) on 16 vCPUs (Intel Xeon), summing to 53 s.", "BoltzTraP2, band interpolation and Boltzmann transport (13 atoms, 8 bands, 515 irreducible k-points): 34 s on 4 vCPUs (AMD EPYC).", "Together these used 19 vCPU-minutes."]}}